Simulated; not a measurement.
{"formula": "Ag3ZnCl6", "space_group": "Cmc2_1", "property": "orbital make-up of the electronic states", "method": {"name": "r²SCAN, with Löwdin's projections of the states", "program": "our DFT code", "known_error": "In our tests on 61 crystals, our DFT code and VASP agreed within 0.05 eV on a centre and 1 point on a share nine times in ten, but another choice of orbitals often changes a share by 10 to 60% of itself, and typically moves a centre by 0.1 eV, or by 0.3 for an early metal's d and 0.7 for a metal's p."}, "notes": ["Our DFT code projects the states on free atoms' orbitals, made orthogonal by Löwdin's method, and our own script averages over energy, so counts and shares are approximate.", "A shell's centre is the mean energy of the middle 80% of its filled states, over all its element's atoms, and its marks are the means around their 10% and 90% points. Its count includes its share of the bonds, so a formally empty shell has one too.", "In our tests against measurement (in arXiv:1505.05245 and arXiv:2007.11150), r²SCAN put the d states of Zn and Cd 1.6 to 3.2 eV too high.", "Energies are from the valence-band top, and states are counted down to −12 eV, or −17 for Zn 3d and Cl 3p. A shell may have gaps between its marks, so its centre is a mean and needn't be a level. Weight in a distant band can pull a mark far out, and the centre too.", "The shares of the highest filled and the lowest empty state are means over any states that are degenerate with them. Those within 0.3 eV can differ, since a flatter band nearby can outweigh that state.", "The rest of the states lies in shells that aren't named, such as most elements' outer s, or in no orbital, as between the atoms. Most metals' empty p shells aren't projected on, so their neighbours' counts and shares take in part of that weight.", "The remaining notes are on the crystal's structure and ground state.", "r²SCAN can choose the wrong magnetic order, or give one to a crystal that really has none."], "caution": "The crystal's structure or ground state is in some doubt; see the notes after the results.", "structure": {"cell": {"a": 10.545, "b": 14.039, "c": 6.344}, "sites": [["Ag", "4a", 0, 0.1207, 0], ["Ag", "8b", 0.1903, 0.4189, 0.0649], ["Zn", "4a", 0, 0.294, 0.6162], ["Cl", "4a", 0, 0.3109, 0.2674], ["Cl", "4a", 0, 0.4385, 0.7841], ["Cl", "8b", 0.1615, 0.2101, 0.7741], ["Cl", "8b", 0.1645, 0.0531, 0.2329]], "relaxed_in": "r²SCAN", "starting_structure": "a calculated one from the Alexandria database"}, "values": {"filled_shells": {"Ag 4d": {"electrons_per_atom": 9.8, "centre_eV": -2.33, "lower_mark_eV": -4.0, "upper_mark_eV": -0.8}, "Zn 3d": {"electrons_per_atom": 10.0, "centre_eV": -6.14, "lower_mark_eV": -6.3, "upper_mark_eV": -4.7}, "Cl 3p": {"electrons_per_atom": 5.6, "centre_eV": -2.72, "lower_mark_eV": -4.8, "upper_mark_eV": -0.8}}, "shares_within_0.3_eV_of_the_valence_band_top_percent": {"Cl 3p": 58, "Ag 4d": 40, "the rest": 2}, "shares_within_0.3_eV_of_the_conduction_band_bottom_percent": {"Cl 3p": 57, "Ag 4d": 41, "the rest": 2}, "shares_of_the_highest_filled_state_percent": {"Cl 3p": 59, "Ag 4d": 39, "the rest": 1}, "shares_of_the_lowest_empty_state_percent": {"Cl 3p": 56, "Ag 4d": 41, "the rest": 3}}, "ground_state": {"method": "r²SCAN", "program": "our DFT code", "energy_above_hull_meV_per_atom": 40, "magnetic_order": "antiferromagnetic"}, "notes_on_the_results": {"notes": ["The remaining notes are on the crystal's structure and ground state.", "In r²SCAN, a gap as narrow as this crystal's is often half the real one, or less."]}, "run_times": {"this_property": ["Our DFT code, r²SCAN single point with density of states (40 atoms, 60 k-points, 252-point k-mesh for the density of states, spin-polarised): 7.8 min on 16 vCPUs (AMD EPYC)."]}}